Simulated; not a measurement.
{"formula": "Ca2CrO3(PO4)", "space_group": "Cm", "property": "dielectric response", "method": {"name": "r²SCAN+U (U = 1 eV on Cr) finite displacements for the vibrations and the Born charges, by forces and Berry phases, and HSE06 perturbation theory for the electronic permittivity, at 0 K, in its magnetic order", "program": "dft", "known_error": "In our tests of this method on magnetic insulators in which HSE06 gave a value, most of them with a U, the electronic permittivity was typically 5% from the measured one (12 crystals, whose mean errors reached 10%), and the static one typically 7% (15, many measured at room temperature, whose mean errors reached 21%)."}, "notes": ["Perturbation theory here doesn't take r²SCAN with spin, so the electronic permittivity is HSE06's, on the same structure.", "The indices and the reflectance, at normal incidence, hold well below the gap and above the vibrations, and the polarisability is by Clausius and Mossotti's relation. A single permittivity is a mean over directions, and the single index and the reflectance follow from the mean electronic permittivity. The principal indices are listed lowest first, and the birefringence is their spread.", "Tensors have x along a and y in the plane of a and b, and a Born tensor is that of the atom at its site's listed position, with a row for each direction of the field. An element's sites are numbered in the structure's order.", "The listed frequencies are harmonic, at Γ and transverse, with each degenerate set given once. Stability away from Γ wasn't calculated.", "The static permittivity is for a cell that keeps its shape, so it leaves out any part from a piezoelectric strain.", "The remaining notes are on the crystal's structure and ground state.", "r²SCAN+U can choose the wrong magnetic order, or give one to a crystal that really has none."], "caution": "Some of these results are doubtful; see the notes after them.", "structure": {"cell": {"a": 7.051, "b": 9.156, "c": 4.79, "beta": 101.15}, "sites": [["Ca", "4b", 0, 0.1958, 0], ["Cr", "2a", 0.2874, 0, 0.5829], ["P", "2a", 0.7276, 0, 0.4124], ["O", "2a", 0.1395, 0, 0.2708], ["O", "2a", 0.5249, 0, 0.5069], ["O", "2a", 0.8782, 0, 0.6884], ["O", "4b", 0.2375, 0.3616, 0.2355], ["O", "4b", 0.2663, 0.148, 0.7811]], "relaxed_in": "r²SCAN+U (U = 1 eV on Cr)", "starting_structure": "a calculated one from the Open Quantum Materials Database"}, "values": {"static_permittivity": 9.14, "electronic_permittivity": 3.04, "ionic_permittivity": 6.1, "refractive_index": 1.74, "principal_refractive_indices": [1.727, 1.732, 1.769], "birefringence": 0.042, "reflectance_below_the_gap": 0.073, "electronic_polarisability_Å3_per_formula_unit": 14.7, "static_permittivity_tensor": [[8.7, 0, -0.08], [0, 11.1, 0], [-0.08, 0, 7.66]], "electronic_permittivity_tensor": [[3.12, 0, 0.04], [0, 3.0, 0], [0.04, 0, 3.0]], "born_charges_e": [{"site": "Ca", "mean": 2.64, "tensor": [[2.58, -0.15, 0.15], [-0.49, 2.72, -0.07], [0.13, -0.31, 2.62]]}, {"site": "Cr", "mean": 3.92, "tensor": [[4.08, 0, 0.31], [0, 4.26, 0], [0.31, 0, 3.41]]}, {"site": "P", "mean": 4.02, "tensor": [[4.96, 0, -0.51], [0, 3.52, 0], [-0.11, 0, 3.59]]}, {"site": "O1", "mean": -1.87, "tensor": [[-1.58, 0, -1.18], [0, -1.25, 0], [-1.1, 0, -2.77]]}, {"site": "O2", "mean": -2.08, "tensor": [[-4.4, 0, 0.96], [0, -0.87, 0], [0.75, 0, -0.99]]}, {"site": "O3", "mean": -1.86, "tensor": [[-2.02, 0, -0.8], [0, -1.41, 0], [-0.53, 0, -2.15]]}, {"site": "O4", "mean": -1.84, "tensor": [[-1.72, 0.28, 0.3], [0.05, -2.16, -0.67], [0.07, -0.71, -1.65]]}, {"site": "O5", "mean": -1.87, "tensor": [[-1.39, 0.18, 0.16], [0.24, -2.69, -1.25], [0.15, -1.18, -1.52]]}], "infrared_active_frequencies_cm-1": [72, 118, 124, 145, 152, 162, 201, 209, 234, 259, 265, 303, 307, 336, 343, 345, 354, 395, 423, 436, 521, 539, 623, 768, 855, 882, 973, 1013, 1052, 1064], "permittivity_that_each_adds": [1.12, 0.0, 0.28, 0.13, 0.01, 0.28, 0.01, 0.98, 0.43, 0.38, 0.25, 0.03, 0.02, 0.08, 0.34, 0.25, 0.0, 0.24, 0.21, 0.0, 0.02, 0.05, 0.08, 0.26, 0.18, 0.17, 0.07, 0.06, 0.08, 0.08], "other_optical_frequencies_cm-1": [], "highest_polar_longitudinal_frequency_cm-1": 1130}, "ground_state": {"method": "r²SCAN+U", "program": "dft", "energy_above_hull_meV_per_atom": 98, "magnetic_order": "ferromagnetic", "kind_of_order_is_decided_in_this_method": false}, "notes_on_the_results": {"notes": ["Of the 6.10 that the ions add to the mean permittivity, 1.12 comes from the vibration at 72 cm⁻¹ (kinetic energy 90% O) and 0.98 from that at 209 cm⁻¹ (66% Ca and 21% O). The polar vibrations' mean frequency, weighted by what each adds and taken over inverse squares, is 143 cm⁻¹.", "The lowest optical vibration's kinetic energy is 90% O, and the highest one's 58% O and 41% P.", "Where the gap without exact exchange is narrow or closed, as it is here, HSE06's electronic permittivity can be far off.", "For comparison, the crystal was relaxed again and calculated wholly in PBEsol, with a U of 2.8 eV on Cr. Its volume there is 0.8% smaller. Its gap on the k-mesh is then 0.54 eV. That gives a mean electronic permittivity of 3.52 and a static one of 10.2, with the lowest vibration at 68 cm⁻¹. That relaxation, and any run in PBEsol with phonons or Berry phases, count in this record's times, but not in its values.", "The remaining notes are on the crystal's structure and ground state.", "The magnetic order is undecided, since the lowest states are too close to rank with confidence.", "The gap depends on the order: in r²SCAN+U and on the same k-points, another state, with opposed spins and no net moment, has a gap that is 0.24 eV wider.", "In our tests on oxides of tetravalent or pentavalent Cr, so narrow a gap in r²SCAN with a U was typically a quarter of HSE06's. So it may be several times too narrow, though the only one that we could set against measurement was too wide."]}, "run_times": {"this_property": ["r²SCAN+U finite-difference Γ-point phonons with their ground state (11 atoms, 288 k-points, spin-polarised): 30 min on 16 vCPUs (Intel Xeon).", "r²SCAN+U single point with Berry-phase polarisation, 39 runs (11 atoms, 392 k-points, spin-polarised): 19 s to 2.0 min each on 16 vCPUs (Intel Xeon), summing to 30 min.", "HSE06 single point (11 atoms, 48 k-points, spin-polarised): 2.9 min on 16 vCPUs (Intel Xeon).", "HSE06 DFPT permittivity and Born charges with their ground state (11 atoms, 48 k-points, further k-points of its own for the field's response, spin-polarised): 2.7 min on 32 vCPUs (Intel Xeon).", "PBEsol+U single point, 5 runs (11 atoms, spin-polarised): from 7 s (36 k-points, light settings) to 28 s (288 k-points) on 4 vCPUs (Intel Xeon), summing to 67 s.", "PBEsol+U search for the lowest filling of the orbitals, 2 runs (11 atoms, 16 k-points, spin-polarised, light settings): 6 to 50 s each on 4 vCPUs (Intel Xeon).", "PBEsol+U relaxation (11 atoms, 128 k-points, spin-polarised, 6 steps): 21 s on 16 vCPUs (Intel Xeon).", "PBEsol+U single point with band energies, 2 runs (11 atoms, 288 k-points, spin-polarised): 20 s (bands at 15 k-points) and 52 s (bands at 267 k-points) on 16 vCPUs (Intel Xeon).", "PBEsol+U DFPT Γ-point phonons, permittivity and Born charges with their ground state (11 atoms, 288 k-points, further k-points of its own for the field's response, spin-polarised): 2.8 min on 16 vCPUs (Intel Xeon).", "Together these used 20 vCPU-hours."]}}